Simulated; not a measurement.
{"formula": "Y2HfCo", "space_group": "Pnma", "property": "orbital make-up of the electronic states", "method": {"name": "r²SCAN, with Löwdin's projections of the states", "program": "our DFT code", "known_error": "In our tests on 61 crystals, our DFT code and VASP agreed within 0.05 eV on a centre and 1 point on a share nine times in ten, but another choice of orbitals often changes a share by 10 to 60% of itself, and typically moves a centre by 0.1 eV, or by 0.3 for an early metal's d and 0.7 for a metal's p."}, "notes": ["Our DFT code projects the states on free atoms' orbitals, made orthogonal by Löwdin's method, and our own script averages over energy, so counts and shares are approximate.", "A shell's centre is the mean energy of the middle 80% of its filled states, over all its element's atoms, and its marks are the means around their 10% and 90% points. Its count includes its share of the bonds, so a formally empty shell has one too.", "Energies are from the Fermi level, and states are counted down to −12 eV, or −17 for Y 4d and Hf 5d. A shell may have gaps between its marks, so its centre is a mean and needn't be a level. Weight in a distant band can pull a mark far out, and the centre too.", "Densities of states are of both spins, and are converged to about 5%, except beside narrow peaks and in dips. Those at the Fermi level are averaged over about 0.1 eV, so beside a steep edge they take in its tail.", "The rest of the states lies in shells that aren't named, such as most elements' outer s, or in no orbital, as between the atoms. Most metals' empty p shells aren't projected on, so their neighbours' counts and shares take in part of that weight.", "The d shell of Y is wide enough to take in part of the neighbours' states, so its weight in the filled states and at the Fermi level can be too high.", "These states are calculated without spin–orbit coupling, which would split Hf 5d.", "The remaining notes are on the crystal's structure and ground state.", "r²SCAN puts the magnetic metals Cr, Fe and Co too low in energy beside many of their compounds, so one that has been made can seem unstable, most of all where that element is among its competing phases."], "values": {"filled_shells": {"Y 4d": {"electrons_per_atom": 2.2, "centre_eV": -1.52, "lower_mark_eV": -3.0, "upper_mark_eV": -0.3}, "Hf 5d": {"electrons_per_atom": 2.9, "centre_eV": -1.62, "lower_mark_eV": -2.8, "upper_mark_eV": -0.3}, "Co 3d": {"electrons_per_atom": 7.9, "centre_eV": -1.8, "lower_mark_eV": -2.5, "upper_mark_eV": -1.0}}, "states_at_the_fermi_level_per_eV_per_atom": 1.06, "mean_states_per_eV_per_atom_in_ranges_from_the_fermi_level": {"−1.5 to 0 eV": 0.99, "−0.3 to 0 eV": 0.94, "0 to 0.3 eV": 0.97, "0 to 1.5 eV": 1.12}, "shares_at_the_fermi_level_percent": {"Y 4d": 40, "Hf 5d": 30, "Co 3d": 14, "the rest": 16}, "states_at_the_fermi_level_per_eV_per_atom_of_its_element": {"Y 4d": 0.84, "Hf 5d": 1.27, "Co 3d": 0.59}}, "structure": {"cell": {"a": 6.568, "b": 9.329, "c": 6.166}, "sites": [["Y", "8d", 0.1836, 0.0664, 0.1827], ["Hf", "4c", 0.0514, 0.25, 0.6489], ["Co", "4c", 0.3894, 0.25, 0.4899]], "relaxed_in": "r²SCAN", "starting_structure": "a guess, made by putting other elements into a known structure and scaling its cell"}, "ground_state": {"method": "r²SCAN", "program": "our DFT code", "energy_above_hull_meV_per_atom": 208, "magnetic_order": "none"}, "notes_on_the_results": {"notes": ["Within 1.5 eV of the Fermi level the density of states, per eV and atom and averaged over about 0.1 eV, is highest (1.93) at the lower end of that range. Within 1.5 eV of the Fermi level it is lowest (0.65) at +0.35 eV."]}, "run_times": {"this_property": ["Our DFT code, r²SCAN single point with density of states (16 atoms, 144 k-points, 770-point k-mesh for the density of states): 86 s on 16 vCPUs (Intel Xeon)."]}}